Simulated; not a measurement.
{"formula": "Zr3PdPt2Ga2Al", "space_group": "Amm2", "property": "orbital make-up of the electronic states", "method": {"name": "r²SCAN, with Löwdin's projections of the states", "program": "our DFT code", "known_error": "In our tests on 61 crystals, our DFT code and VASP agreed within 0.05 eV on a centre and 1 point on a share nine times in ten, but another choice of orbitals often changes a share by 10 to 60% of itself, and typically moves a centre by 0.1 eV, or by 0.3 for an early metal's d and 0.7 for a metal's p."}, "notes": ["Our DFT code projects the states on free atoms' orbitals, made orthogonal by Löwdin's method, and our own script averages over energy, so counts and shares are approximate.", "A shell's centre is the mean energy of the middle 80% of its filled states, over all its element's atoms, and its marks are the means around their 10% and 90% points. Its count includes its share of the bonds, so a formally empty shell has one too.", "Energies are from the Fermi level, and states are counted down to −12 eV, or −17 for Zr 4d, Ga 4s, Ga 4p and Al 3p. A shell may have gaps between its marks, so its centre is a mean and needn't be a level. Weight in a distant band can pull a mark far out, and the centre too.", "Densities of states are of both spins, and are converged to about 5%, except beside narrow peaks and in dips. Those at the Fermi level are averaged over about 0.1 eV, so beside a steep edge they take in its tail.", "The rest of the states lies in shells that aren't named, such as most elements' outer s, or in no orbital, as between the atoms. Most metals' empty p shells aren't projected on, so their neighbours' counts and shares take in part of that weight.", "These states are calculated without spin–orbit coupling, which would split Pt 5d."], "structure": {"cell": {"a": 3.576, "b": 12.452, "c": 7.111}, "sites": [["Zr", "2a", 0, 0, 0], ["Zr", "4d", 0, 0.2018, 0.4001], ["Pd", "2a", 0, 0, 0.6001], ["Pt", "4e", 0.5, 0.1638, 0.1042], ["Ga", "4e", 0.5, 0.1324, 0.7293], ["Al", "2b", 0.5, 0, 0.3441]], "relaxed_in": "r²SCAN", "starting_structure": "a calculated one from the Open Quantum Materials Database"}, "values": {"filled_shells": {"Zr 4d": {"electrons_per_atom": 2.9, "centre_eV": -2.86, "lower_mark_eV": -6.1, "upper_mark_eV": -0.5}, "Pd 4d": {"electrons_per_atom": 9.2, "centre_eV": -4.31, "lower_mark_eV": -5.6, "upper_mark_eV": -2.8}, "Pt 5d": {"electrons_per_atom": 8.8, "centre_eV": -4.39, "lower_mark_eV": -5.5, "upper_mark_eV": -2.8}, "Ga 4s": {"electrons_per_atom": 1.2, "centre_eV": -7.15, "lower_mark_eV": -9.1, "upper_mark_eV": -2.5}, "Ga 4p": {"electrons_per_atom": 2.4, "centre_eV": -3.19, "lower_mark_eV": -6.5, "upper_mark_eV": -0.7}, "Al 3p": {"electrons_per_atom": 2.3, "centre_eV": -3.26, "lower_mark_eV": -6.6, "upper_mark_eV": -0.7}}, "states_at_the_fermi_level_per_eV_per_atom": 0.23, "mean_states_per_eV_per_atom_in_ranges_from_the_fermi_level": {"−1.5 to 0 eV": 0.53, "−0.3 to 0 eV": 0.28, "0 to 0.3 eV": 0.3, "0 to 1.5 eV": 0.65}, "shares_at_the_fermi_level_percent": {"Zr 4d": 54, "Pt 5d": 12, "Ga 4p": 11, "Al 3p": 5, "Pd 4d": 3, "Ga 4s": 1, "the rest": 13}, "states_at_the_fermi_level_per_eV_per_atom_of_its_element": {"Zr 4d": 0.38, "Pd 4d": 0.068, "Pt 5d": 0.13, "Ga 4s": 0.015, "Ga 4p": 0.12, "Al 3p": 0.098}}, "ground_state": {"method": "r²SCAN", "program": "our DFT code", "energy_above_hull_meV_per_atom": 8, "magnetic_order": "none"}, "notes_on_the_results": {"notes": ["Within 1.5 eV of the Fermi level the density of states, per eV and atom and averaged over about 0.1 eV, is highest (1.02) at +0.80 eV. Within 1.5 eV of the Fermi level it is lowest (0.23) at the Fermi level."]}, "run_times": {"this_property": ["Our DFT code, r²SCAN single point with density of states (9 atoms, 360 k-points, 2,178-point k-mesh for the density of states): 44 s on 16 vCPUs (AMD EPYC)."]}}